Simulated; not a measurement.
{"formula": "Zn2Ga5Sn", "space_group": "Immm", "property": "Mössbauer parameters", "of": {"nucleus": "119Sn"}, "method": {"name": "r²SCAN", "program": "dft", "known_error": "In our tests its isomer shifts missed 27 measured ones by 0.12 mm/s on average, and its splittings were typically a quarter off, and too large for tin(II)."}, "notes": ["The parameters are for atoms at rest. Velocities are for the γ ray of 23.87 keV. The splitting has the sign of eQVzz, for the excited level's tabulated quadrupole moment Q of −132 mb (Stone, IAEA, INDC(NDS)-0833, 2021).", "The isomer shift is against CaSnO₃ or SnO₂, from the density at the nucleus by a straight line that is fitted to the measured shifts of 27 sites. How well it ranks similar crystals hasn't been tested.", "Spin–orbit coupling is left out, which can move the gradients at and beside Sn. In our tests it moved some heavy elements' by next to nothing, and Bi's in Bi₂Se₃ by over half.", "The remaining notes are on the crystal's structure and ground state.", "r²SCAN puts grey tin, the reference for Sn, about 0.1 eV per atom too far below white tin, the metal (against the real difference in Mehl et al., arXiv:2010.07168). So a metal's formation energy can be about 0.1 eV too high for each Sn atom, as our fit to measured intermetallics also finds, with a wide scatter. That changes its energy above the hull only where elemental Sn is a competing phase."], "caution": "The crystal's structure or ground state is in some doubt; see the notes after the results.", "values": {"sites": {"Sn": {"isomer_shift_mm_per_s": 2.92, "quadrupole_splitting_mm_per_s": -0.19, "Vzz_1e21_V_per_m2": 2.18, "asymmetry": 0.64, "Vzz_axis": "along b"}}}, "structure": {"cell": {"a": 3.92, "b": 7.914, "c": 9.548}, "sites": [["Zn", "4i", 0, 0, 0.2688], ["Ga", "2a", 0, 0, 0], ["Ga", "8l", 0, 0.3025, 0.3592], ["Sn", "2d", 0.5, 0, 0.5]], "relaxed_in": "r²SCAN", "starting_structure": "a calculated one from the Alexandria database"}, "ground_state": {"method": "r²SCAN", "program": "dft", "energy_above_hull_meV_per_atom": 126, "magnetic_order": "none"}, "notes_on_the_results": {"notes": ["At Sn, a coarser mesh of k-points changes the quadrupole splitting by 0.02 mm/s.", "By Löwdin's projections, Sn's valence shell holds 1.72 s and 2.34 p electrons, of which the p orbital along the axis of Vzz holds 0.68 electrons, and the two across it 0.83 each on average. These counts move charge from anions to cations, so they compare only between sites with like neighbours, and to about 0.03 electron. In our tests an imbalance of under 0.2 electron followed the gradient poorly. In a few test crystals an s electron was worth about +3.6 mm/s of shift, and a p electron −0.4.", "The remaining notes are on the crystal's structure and ground state.", "The crystal's relaxation moved far from the starting structure."]}, "run_times": {"this_property": ["r²SCAN single point with electric field gradients, 2 runs (8 atoms): 17 s (1,280 k-points) and 41 s (3,645 k-points) on 16 vCPUs (Intel Xeon).", "r²SCAN single point (8 atoms, 640 k-points): 41 s on 4 vCPUs (Intel Xeon).", "Together these used 18 vCPU-minutes."]}}